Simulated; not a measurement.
{"series": "desorption of a radical, as the face changes (reaction: H* → H(g); crystal: InAs; cover of the other sites: none; other atom's group: nothing)", "what_changes": "the face", "about": "These values are gathered from the members' own records, and the series may have further members that aren't given here. A pair of members is compared in the methods that have both. The methods disagree on it if two put it in opposite orders, each by more than any stated margin, and it's otherwise too close to tell if one is within that margin. Signs are counted likewise. A percentage is null where the mean size is within the margin. Agreement between methods doesn't show that they're right.", "quantities": [{"quantity": "the desorption energy, in eV", "methods_and_checks": ["Plane-wave PAW DFT on slabs in the DFT code, with no zero-point terms. A learned potential proposed the structures, r²SCAN+rVV10 converged them, and any other method is a single point on those. Too few measurements were found to check this sort of step. Against the measured barrier to methyl's desorption from GaAs(001), whose face and coverage needn't be ours, r²SCAN+rVV10 was 0.37 eV too low (19% of its size). On the same structures the error was 0.26 eV (13%) in HSE06-D3(BJ), 0.36 eV (18%) in rev-vdW-DF2, 0.74 eV (38%) in RPBE. RPBE has no dispersion term, so can put a state that dispersion binds, as it does a large adsorbed molecule, far too high. The methods' agreement is therefore also counted without it."], "members": [{"member": "(001)-β2(2×4), at a surface As atom", "r²SCAN+rVV10": 1.96, "HSE06-D3(BJ)": 1.9, "rev-vdW-DF2": 2.01, "RPBE": 1.79}, {"member": "(110), at a surface In atom", "r²SCAN+rVV10": 1.39, "HSE06-D3(BJ)": 1.28, "rev-vdW-DF2": 1.44, "RPBE": 1.22}, {"member": "(111)B-2×2, at a surface As adatom", "note": "Its own record lists a doubt.", "r²SCAN+rVV10": 1.37, "HSE06-D3(BJ)": 1.27, "rev-vdW-DF2": 1.4, "RPBE": 1.22}], "agreement": {"margin": 0.03, "all methods but RPBE": {"on_each_member's_sign": {"agree": 3, "disagree": 0}, "on_each_pair's_order": {"agree": 2, "disagree": 0, "too_close_to_tell": 1}}, "all methods": {"on_each_member's_sign": {"agree": 3, "disagree": 0}, "on_each_pair's_order": {"agree": 2, "disagree": 0, "too_close_to_tell": 1}}, "HSE06-D3(BJ) against r²SCAN+rVV10": {"on_each_member's_sign": {"agree": 3, "disagree": 0}, "on_each_pair's_order": {"agree": 2, "disagree": 0, "too_close_to_tell": 1}, "mean_difference": -0.09, "mean_absolute_difference_as_percent_of_the_mean_size": 5.7, "mean_absolute_difference_in_changes_between_members_as_percent_of_their_mean_size": 8.5}, "rev-vdW-DF2 against r²SCAN+rVV10": {"on_each_member's_sign": {"agree": 3, "disagree": 0}, "on_each_pair's_order": {"agree": 2, "disagree": 0, "too_close_to_tell": 1}, "mean_difference": 0.0433, "mean_absolute_difference_as_percent_of_the_mean_size": 2.8, "mean_absolute_difference_in_changes_between_members_as_percent_of_their_mean_size": 3.4}, "RPBE against r²SCAN+rVV10": {"on_each_member's_sign": {"agree": 3, "disagree": 0}, "on_each_pair's_order": {"agree": 2, "disagree": 0, "too_close_to_tell": 1}, "mean_difference": -0.163, "mean_absolute_difference_as_percent_of_the_mean_size": 10.4, "mean_absolute_difference_in_changes_between_members_as_percent_of_their_mean_size": 3.4}}}]}